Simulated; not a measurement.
{"formula": "K6Ti2O7", "space_group": "P2_1/c", "property": "effective masses", "method": {"name": "r²SCAN without spin–orbit coupling or phonons, as the bare bands' conductivity masses, averaged over each edge's carriers at 300 K", "program": "The DFT code and BoltzTraP2 26.3.1", "known_error": "We have no test on bands as narrow as its holes', whose masses depend strongly on the functional, and whose real carriers often hop as small polarons, while in our tests the electrons' masses of 12 semiconductors were 8% off HSE06's."}, "notes": ["A carrier's mass is the harmonic mean over directions.", "The distance to the next band is the least at one k-point, among the states within 0.1 eV of the edge.", "A density-of-states mass gives the effective density of states at 300 K, and can lie under the conductivity mass where a band isn't parabolic.", "Values are capped at 50 mₑ. A heavier mass is only rough, and the interpolation's noise can make it far too light.", "Coordinates of k are in the reciprocal axes of the conventional cell.", "The remaining notes are on the crystal's structure and ground state.", "In a wide-gap oxide of Ti, V, Nb, Ta, Mo or W, the gap in r²SCAN is typically 0 to 15% below the measured edge of absorption, by our tests."], "caution": "Some of these results are doubtful; see the notes after them.", "values": {"electron_mass_mₑ": 0.61, "electron_masses_by_direction_mₑ": {"at 24° from the normal to the bc plane": 0.58, "along b": 0.59, "at 4° from [10−1]": 0.66}, "electron_density_of_states_mass_mₑ": 0.6, "effective_density_of_conduction_states_at_300_K_per_cm3": 1.2e+19, "conduction_bottom_at": "Γ", "distance_to_the_next_conduction_band_eV": 0.88, "hole_mass_mₑ": 20, "hole_masses_by_direction_mₑ": {"along b": 14, "along c": 16, "normal to the bc plane": "over 50"}, "hole_density_of_states_mass_mₑ": 18, "effective_density_of_valence_states_at_300_K_per_cm3": 1.9e+21, "valence_top_at": "near k = (0.27, 0, 0.12)", "distance_to_the_next_valence_band_eV": 0.0}, "structure": {"cell": {"a": 6.554, "b": 9.266, "c": 11.287, "beta": 123.37}, "sites": [["K", "4e", 0.09, 0.2047, 0.2187], ["K", "4e", 0.2949, 0.5261, 0.0455], ["K", "4e", 0.4427, 0.1563, 0.0669], ["Ti", "4e", 0.1913, 0.6447, 0.6337], ["O", "2a", 0, 0, 0], ["O", "4e", -0.0013, 0.6985, 0.0726], ["O", "4e", 0.2618, 0.5969, 0.8065], ["O", "4e", 0.4654, 0.6748, 0.6356]], "relaxed_in": "r²SCAN", "starting_structure": "a measured one from the Crystallography Open Database"}, "ground_state": {"method": "r²SCAN", "program": "dft", "energy_above_hull_meV_per_atom": 3, "magnetic_order": "none"}, "notes_on_the_results": {"notes": ["The valence band comes within 0.02 eV of its top at Γ too.", "Holes, whose edge lies at a point near k = (0.27, 0, 0.12): 14.1 mₑ along b, 15.9 along c and 70 normal to the bc plane, with a harmonic mean of 20.3. Their band comes within 0.02 eV of that edge at Γ, where the gap counts as direct. Their density-of-states mass, with all bands and valleys, is 17.8 mₑ. At the edge's own wavevector, the next band lies 0.07 eV lower. Among the states within 0.1 eV of the edge, that vertical distance falls to zero.", "A check of the slopes at some points suggests that the interpolation makes the holes about 10% too heavy."]}, "run_times": {"this_property": ["r²SCAN single point with band energies, 5 runs (30 atoms, 16 k-points): from 15 s (bands at 38 k-points) to 55 s (bands at 320 k-points) on 16 vCPUs (AMD EPYC), summing to 3.2 min.", "r²SCAN single point with band energies (30 atoms, 16 k-points, bands at 1 k-point): 14 s on 4 vCPUs (AMD EPYC).", "BoltzTraP2, band interpolation and Boltzmann transport (30 atoms, 13 bands, 369 irreducible k-points): 6 s on 4 vCPUs (AMD EPYC).", "Together these used 53 vCPU-minutes."]}}